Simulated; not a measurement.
{"step": "Ru(CH3C(CH)CHC(CH2)CH3)(dmpd)* → Ru(dmpd)* + CH3C(CH)CHC(CH2)CH3*", "abbreviations": {"dmpd": "2,4-dimethylpentadienyl, C7H11"}, "face": "Ru(10-15)", "about": "Part of a network of reactions for the thermal atomic layer deposition of Ru on itself. The slab was cut from the crystal at rev-vdW-DF2's lattice (a = 2.711, c = 4.276 Å), and is 7.2 Å thick, with its lowest 50% of atoms held. It has narrow (0001) terraces, between steps of both close-packed sorts. In rev-vdW-DF2's tests of this slab with Cl, CO and an adatom, a finer k-mesh than the energies' moved an energy of adsorption by up to 0.01 eV (0.6%), a wider cell (where the site was the same) by 0.01 eV (0.6%), and more held layers by 0.13 eV (7.0%), where the percentages are of those energies' mean size.", "method": "Plane-wave PAW DFT in our DFT code. rev-vdW-DF2 made the structures and vibrations, from starts that learned potentials proposed, and r²SCAN+rVV10, optB88-vdW and RPBE are single points on those structures. optB88-vdW is close kin to rev-vdW-DF2, so their agreement shows little, and RPBE has no dispersion, so it binds large fragments too weakly. A star marks what is adsorbed. Each fragment is alone in its cell on a clean face, where a film that grows is crowded and rough. Energies are electronic, with no zero-point energy unless they say so. The slab is Ru100, with its lowest 50 atoms held, in a cell of 1.69 nm² by 25 Å, with a dipole correction. Its k-mesh is 2×2 shifted for structures and 2×2 shifted for energies, which are extrapolated from a Gaussian smearing of 0.2 eV. Each energy had a search for lower electronic states. rev-vdW-DF2's also tested for a magnet, and the other methods have spin only where it found one. Wavenumbers are with the slab held still, so by the reduced mass the stretch of a bond to one of its atoms is too low, by up to about half where that atom is much the lighter. Reactants and products are each at their lowest found, and apart, from runs that aren't among those timed here. Atoms count as bonded within 1.22 times the sum of their covalent radii plus 0.1 Å, and hollows of different stacking aren't told apart.", "search": "The learned potential PET-MAD began 32 scans, and refined the lowest, which it also tried at 24 other places. Another learned potential climbed from 32 copies of the lowest tops. A second search began from a low pose of Ru(CH3C(CH)CHC(CH2)CH3)(dmpd)* that DFT had relaxed. DFT tried 2 of the lowest paths, and a lower one may exist. Moves between sites and conformers are taken to be faster than the step. One calculator jumped between all these structures, which is the likely cause of any warning on its trajectory's energy.", "known_errors": ["Against 15 barriers of small molecules on Ru, Rh, Ir and NiAl, derived from measurements (three are those of functionals that match molecular beams, one of them RPBE), the mean absolute error was 0.41 eV (46% of the mean size) in rev-vdW-DF2, 0.50 (55%) in r²SCAN+rVV10, 0.35 (39%) in optB88-vdW and 0.16 (18%) in RPBE. On average rev-vdW-DF2 put the 7 from the gas 0.56 eV (77%) too low, the 5 splittings on the surface 0.29 eV (31%) too low and the 3 recombinations 0.28 eV (22%) too high. In rev-vdW-DF2, 29 differences between them of over 0.2 eV (0.87 on average) were 58% off, and 86% had the right sign. So rev-vdW-DF2 missed our pass mark (0.2 eV and 25%, with differences under 50% off and 85% right in sign). RPBE met it. Trends between faces are barely tested. No measured case had a halogen, a precursor or a large ligand, or was on Mo or a silicide.", "In all 26 whole reactions that were checked against tabulated enthalpies (of metal halides, carbonyls and RuO₄), all four methods put the way from the gaseous precursor to the film too far uphill, by a mean 1.6 to 1.9 eV a molecule (47% to 57% of the mean size). Their spread doesn't show this error, and how it's shared among the steps is unknown.", "A random 162 steps were searched again on PET-MAD alone, about three times as hard and from another seed. In rev-vdW-DF2 its top was over 0.1 eV lower (about 14% of a typical barrier) in 24, and that much higher in 11. Only 10 of the lower ones were converged saddles that lead to the products, and those were at most 0.5 eV lower.", "As a test of the program alone, VASP made r²SCAN+rVV10 single points on the same structures for 1099 steps of smaller fragments without spin. Its barriers differed from our DFT code's by a mean 0.004 eV (0.6% of their mean size), and by at most 0.03."], "outcome": "The top is a saddle that was converged on DFT's forces, with a negative curvature along its mode. DFT relaxations from its two sides gave the structures before and after it. Those could stop at 0.05 eV/Å, so either may be a shelf and no true minimum.", "top_above_the_reactants_eV": {"rev-vdW-DF2": 1.1, "r²SCAN+rVV10": 1.23, "optB88-vdW": 1.08, "RPBE": 0.8, "range": "0.43 eV, 41% of their mean size (0.15 eV without RPBE)"}, "reaction_energy_eV": {"rev-vdW-DF2": -0.47, "r²SCAN+rVV10": -0.51, "optB88-vdW": -0.4, "RPBE": -0.64, "range": "0.24 eV, 48% of their mean size (0.11 eV without RPBE)", "signs": "agree"}, "rates": {"about": "By transition-state theory, at kT/h over the highest in free energy of the top and the two sides, with no tunnelling, diffusion or count of equivalent paths. Where two fragments meet, a constant is per site, and is to be multiplied by both coverages. The adsorbate's atoms vibrate harmonically on a rigid slab, with imaginary modes and those under 50 cm⁻¹ raised to that, which understates the entropy of what is loosely bound.", "°C": [200, 300, 400], "forward": {"rev-vdW-DF2_zero_point_change_to_the_top_eV": -0.03, "rev-vdW-DF2_prefactor_over_the_top_at_300_°C_per_s": "2.9e+13", "log10_rate_constant_per_s": {"rev-vdW-DF2": [1.9, 4.0, 5.5], "r²SCAN+rVV10": [0.6, 2.9, 4.5], "optB88-vdW": [2.2, 4.2, 5.6], "RPBE": [5.1, 6.6, 7.7], "range": [4.5, 3.7, 3.2], "range_without_RPBE": [1.6, 1.3, 1.1]}}, "backward": {"rev-vdW-DF2_zero_point_change_to_the_top_eV": 0.02, "rev-vdW-DF2_prefactor_over_the_top_at_300_°C_per_s": "2.1e+13", "log10_rate_constant_per_s": {"rev-vdW-DF2": [-3.6, -0.6, 1.5], "r²SCAN+rVV10": [-5.4, -2.1, 0.2], "optB88-vdW": [-2.7, 0.1, 2.1], "RPBE": [-2.3, 0.5, 2.4], "range": [3.1, 2.6, 2.2], "range_without_RPBE": [2.7, 2.2, 1.9]}}}, "in_rev-vdW-DF2": {"apart": {"Ru(CH3C(CH)CHC(CH2)CH3)(dmpd)*": "Ru to 5 Ru; C to 1 Ru (×7); C to 2 Ru", "Ru(dmpd)*": "Ru to 5 Ru; C to 1 Ru (×3); C to 2 Ru", "CH3C(CH)CHC(CH2)CH3*": "C to 3 Ru; H to 1 Ru; C to 1 Ru (×2); C to 2 Ru (×2)"}, "along_the_path": {"before": {"eV_against_the_top_on_the_structures_mesh": -0.59, "parting_Ru1–C20_Å": 2.1, "bonded": "Ru to 5 Ru; C to 3 Ru; C to 1 Ru (×7); C to 2 Ru"}, "top": {"eV_against_the_top_on_the_structures_mesh": 0.0, "parting_Ru1–C20_Å": 3.05, "bonded": "Ru to 5 Ru; C to 3 Ru; C to 1 Ru (×8)"}, "after": {"eV_against_the_top_on_the_structures_mesh": -0.25, "parting_Ru1–C20_Å": 3.65, "bonded": "Ru to 5 Ru; C to 3 Ru; C to 1 Ru (×7); C to 2 Ru"}}, "at_the_top": {"bonds_to_the_slab_Å": {"Ru1–Ru(s)": [2.48, 2.52, 2.6, 2.69, 2.83], "C2–Ru(s)": [2.28, 2.32, 2.48], "C5–Ru(s)": [2.12], "C10–Ru(s)": [2.35], "C13–Ru(s)": [2.43], "C20–Ru(s)": [1.99], "C22–Ru(s)": [2.23], "C27–Ru(s)": [2.4], "C29–Ru(s)": [2.17], "C30–Ru(s)": [2.22]}, "own_bonds_Å": {"C2–C5": 1.47, "C5–C6": 1.51, "C5–C10": 1.44, "Ru1–C12": 2.18, "C10–C12": 1.45, "Ru1–C13": 2.16, "C12–C13": 1.45, "C12–C16": 1.51, "C20–C22": 1.42, "C22–C23": 1.52, "C22–C27": 1.45, "C27–C29": 1.46, "C29–C30": 1.42, "C29–C33": 1.51}, "bader_charge_e": -0.87, "bader_charges_e": {"Ru1": 0.21, "C2": -0.28, "C5": -0.08, "C6": 0.03, "C10": -0.11, "C12": -0.09, "C13": -0.22, "C16": 0.04, "C20": -0.35, "C22": -0.05, "C23": 0.01, "C27": -0.12, "C29": -0.08, "C30": -0.15, "C33": 0.03}, "work_function_eV": {"clean": 4.87, "with_it": 3.97}, "d_band_centre_of_the_bonded_atoms_when_clean_eV": -1.45, "largest_move_of_a_slab_atom_Å": 0.11, "wavenumbers_cm-1": "56i 45 67 74 78 88 109 127 136 144 157 162 168 178 182 211 215 220 239 259 275 285 313 336 345 349 379 403 405 425 438 473 492 523 535 563 575 632 642 694 741 765 808 825 840 849 864 900 932 946 949 953 971 972 986 996 998 1003 1015 1021 1030 1041 1149 1175 1206 1214 1275 1301 1314 1326 1338 1341 1350 1354 1357 1372 1405 1408 1409 1414 1416 1419 1422 1426 1438 1439 1458 2538 2597 2827 2888 2902 2907 2912 2942 2951 2968 2982 2982 2992 2994 3011 3020 3023 3034 3037 3050 3106", "structure_Å": "Ru1 0.00 0.00 0.72; C2 4.40 -0.98 1.51; H3 4.42 -2.04 1.92; H4 5.43 -0.57 1.57; C5 3.39 -0.09 2.12; C6 3.91 1.17 2.76; H7 4.44 0.90 3.70; H8 4.63 1.68 2.11; H9 3.12 1.88 3.03; C10 2.08 -0.66 2.33; H11 2.03 -1.75 2.47; C12 0.88 0.06 2.72; C13 0.62 1.40 2.25; H14 -0.21 1.95 2.71; H15 1.49 2.10 2.08; C16 0.03 -0.53 3.82; H17 -0.99 -0.13 3.81; H18 -0.03 -1.62 3.74; H19 0.48 -0.28 4.80; C20 -2.72 -1.00 1.67; H21 -2.64 0.00 2.11; C22 -3.65 -1.99 2.07; C23 -4.99 -1.63 2.68; H24 -5.81 -2.10 2.10; H25 -5.16 -0.54 2.66; H26 -5.06 -1.99 3.72; C27 -3.46 -3.40 1.76; H28 -4.41 -3.94 1.70; C29 -2.34 -4.30 1.98; C30 -0.98 -3.89 1.96; H31 -0.72 -2.83 2.01; H32 -0.22 -4.58 2.34; C33 -2.70 -5.69 2.46; H34 -2.92 -5.66 3.54; H35 -3.58 -6.08 1.93; H36 -1.87 -6.39 2.30; Ru(s) 0.81 0.20 -1.66; Ru(s) -0.49 -2.11 -0.87; Ru(s) -1.87 0.37 -0.85; Ru(s) 2.74 -0.29 0.10; Ru(s) 1.39 2.08 0.05; Ru(s) 5.29 -0.48 -0.74; Ru(s) 4.06 -2.70 0.00; Ru(s) -3.08 -1.89 -0.07; Ru(s) -1.73 -4.27 -0.10"}}, "notes": ["Whatever has over nine atoms other than H is in a wider cell than the rest. Each energy is taken against its own cell's clean slab."], "run_times": ["a search for a fragment's poses with the learned potential PET-MAD (136 atoms): 1,369 s on 16 vCPUs (Intel Xeon).", "a search for a step's saddles with the learned potential PET-MAD, 2 runs (136 atoms): 1,939 to 2,519 s each on 16 vCPUs (AMD EPYC, Intel Xeon).", "rev-vdW-DF2 search for a saddle and its ends in our DFT code, with the learned potential PET-MAD choosing the steps, 3 runs (136 atoms): 2,319 to 3,740 s each on 16 vCPUs (Intel Xeon).", "rev-vdW-DF2 relaxation of a slab in our DFT code (100 atoms): 60 s on 16 vCPUs (AMD EPYC).", "rev-vdW-DF2 single point on a slab in our DFT code, with a search for lower electronic states, 3 runs (100 to 136 atoms): 44 to 1,810 s each on 16 vCPUs (AMD EPYC, Intel Xeon).", "r²SCAN+rVV10 single point on a slab in our DFT code, with a search for lower electronic states, 2 runs (100 to 136 atoms): 226 to 315 s each on 16 vCPUs (AMD EPYC).", "optB88-vdW single point on a slab in our DFT code, with a search for lower electronic states, 2 runs (100 to 136 atoms): 54 to 95 s each on 16 vCPUs (AMD EPYC).", "RPBE single point on a slab in our DFT code, with a search for lower electronic states, 2 runs (100 to 136 atoms): 59 to 79 s each on 16 vCPUs (Intel Xeon).", "searches for saddles and their ends with a learned potential, and not DFT (136 atoms): 39 s on one shared H100.", "rev-vdW-DF2 force constants of an adsorbate by finite differences in our DFT code, 6 runs (136 atoms): 1,591 to 4,702 s each on 16 vCPUs (AMD EPYC, Intel Xeon)."]}